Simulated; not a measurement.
{"series": "on α-cristobalite SiO₂(101) with 4.9 single silanols per nm²: first PL₃ binds at O–H and loses L as HL; and in this step H₂O replaces the grafted group's L with OH, releasing HL", "what_changes": "the ligand L", "about": "These values are gathered from the members' own records, and the series may have further members that aren't given here. A pair of members is compared in the methods that have both. The methods disagree on it if two put it in opposite orders, each by more than any stated margin, and it's otherwise too close to tell if one is within that margin. Signs are counted likewise. A percentage is null where the mean size is within the margin. Agreement between methods doesn't show that they're right.", "quantities": [{"quantity": "the barrier from the lowest earlier minimum on the surface to the saddle, in eV", "methods_and_checks": ["Plane-wave PAW DFT on slabs in VASP 6.6.1, with no zero-point terms. A learned potential proposed the structures, r²SCAN+rVV10 converged them, and any other method is a single point on those. This sort of step missed our check against measurements. Against 4 measured apparent activation energies, of silanes with silica's OH and of water with Al–CH₃, with zero-point terms added, r²SCAN+rVV10 was off by 0.27 eV on average (31% of their mean size), and too low in 2. On the same structures the error was 0.26 eV (30%) in HSE06-D3(BJ), 0.28 eV (33%) in rev-vdW-DF2, 0.48 eV (56%) in RPBE. Of 5 differences over 0.3 eV between those cases, r²SCAN+rVV10 had the right sign in 3, and was off by 0.45 eV (55%) on average. One reference was measured in supercritical CO₂, and one is our slope through two measured rates. No barrier of a metal precursor, or on a nitride, was checked. As a rough test of energies, one molecule's ligand exchanges in r²SCAN+rVV10 released this share of a whole cycle's measured heat, which includes the film's condensation: 72% for Al₂O₃. These checks, and any counts of repeated searches, are from calculations in our DFT code, another code. On our DFT code's structures for 81 cases, VASP's barriers and energies differed from that code's by a mean 0.016 eV in r²SCAN+rVV10 (1.4% of their mean size), by 0.009 eV or less in HSE06-D3(BJ) and RPBE (under 1%), and by 0.031 eV in rev-vdW-DF2 (3%). In the 38 quickest of 64 cases that were repeated whole, r²SCAN+rVV10's values differed by a median 0.013 eV (1%). But three of those searches ended with another path or site, and had values up to fourfold, or 1.5 eV, apart. RPBE has no dispersion term, so can put a state that dispersion binds, as it does a large adsorbed molecule, far too high. The methods' agreement is therefore also counted without it. A value “on a cluster” is a hybrid's on the slab, corrected to the named method on a cluster that is cut from it, and so isn't independent of that hybrid's."], "members": [{"member": "Cl", "r²SCAN+rVV10": 1.22, "CCSD(T) on a cluster": 1.54, "HSE06-D3(BJ)": 1.36, "rev-vdW-DF2": 1.14, "RPBE": 1.28, "ωB97M-V on a cluster": 1.39}, {"member": "NMe₂", "note": "Its own record lists a doubt.", "r²SCAN+rVV10": 1.63, "CCSD(T) on a cluster": 1.91, "HSE06-D3(BJ)": 1.82, "rev-vdW-DF2": 1.48, "RPBE": 1.4, "ωB97M-V on a cluster": 1.82}], "agreement": {"margin": 0.03, "all methods but CCSD(T) on a cluster and RPBE and ωB97M-V on a cluster": {"on_each_member's_sign": {"agree": 2, "disagree": 0}, "on_each_pair's_order": {"agree": 1, "disagree": 0}}, "all methods": {"on_each_member's_sign": {"agree": 2, "disagree": 0}, "on_each_pair's_order": {"agree": 1, "disagree": 0}}, "HSE06-D3(BJ) against r²SCAN+rVV10": {"on_each_member's_sign": {"agree": 2, "disagree": 0}, "on_each_pair's_order": {"agree": 1, "disagree": 0}, "mean_difference": 0.165, "mean_absolute_difference_as_percent_of_the_mean_size": 11.6, "mean_absolute_difference_in_changes_between_members_as_percent_of_their_mean_size": 12.2}, "rev-vdW-DF2 against r²SCAN+rVV10": {"on_each_member's_sign": {"agree": 2, "disagree": 0}, "on_each_pair's_order": {"agree": 1, "disagree": 0}, "mean_difference": -0.115, "mean_absolute_difference_as_percent_of_the_mean_size": 8.1, "mean_absolute_difference_in_changes_between_members_as_percent_of_their_mean_size": 17.1}, "CCSD(T) on a cluster against r²SCAN+rVV10": {"on_each_member's_sign": {"agree": 2, "disagree": 0}, "on_each_pair's_order": {"agree": 1, "disagree": 0}, "mean_difference": 0.3, "mean_absolute_difference_as_percent_of_the_mean_size": 21.1, "mean_absolute_difference_in_changes_between_members_as_percent_of_their_mean_size": 9.8}, "RPBE against r²SCAN+rVV10": {"on_each_member's_sign": {"agree": 2, "disagree": 0}, "on_each_pair's_order": {"agree": 1, "disagree": 0}, "mean_difference": -0.085, "mean_absolute_difference_as_percent_of_the_mean_size": 10.2, "mean_absolute_difference_in_changes_between_members_as_percent_of_their_mean_size": 70.7}, "ωB97M-V on a cluster against r²SCAN+rVV10": {"on_each_member's_sign": {"agree": 2, "disagree": 0}, "on_each_pair's_order": {"agree": 1, "disagree": 0}, "mean_difference": 0.18, "mean_absolute_difference_as_percent_of_the_mean_size": 12.6, "mean_absolute_difference_in_changes_between_members_as_percent_of_their_mean_size": 4.9}}}, {"quantity": "the largest rise on the whole way from the reactants to the products, any desorption included, in eV", "methods_and_checks": ["Plane-wave PAW DFT on slabs in VASP 6.6.1, with no zero-point terms. A learned potential proposed the structures, r²SCAN+rVV10 converged them, and any other method is a single point on those. This sort of step missed our check against measurements. Against 4 measured apparent activation energies, of silanes with silica's OH and of water with Al–CH₃, with zero-point terms added, r²SCAN+rVV10 was off by 0.27 eV on average (31% of their mean size), and too low in 2. On the same structures the error was 0.26 eV (30%) in HSE06-D3(BJ), 0.28 eV (33%) in rev-vdW-DF2, 0.48 eV (56%) in RPBE. Of 5 differences over 0.3 eV between those cases, r²SCAN+rVV10 had the right sign in 3, and was off by 0.45 eV (55%) on average. One reference was measured in supercritical CO₂, and one is our slope through two measured rates. No barrier of a metal precursor, or on a nitride, was checked. As a rough test of energies, one molecule's ligand exchanges in r²SCAN+rVV10 released this share of a whole cycle's measured heat, which includes the film's condensation: 72% for Al₂O₃. These checks, and any counts of repeated searches, are from calculations in our DFT code, another code. On our DFT code's structures for 81 cases, VASP's barriers and energies differed from that code's by a mean 0.016 eV in r²SCAN+rVV10 (1.4% of their mean size), by 0.009 eV or less in HSE06-D3(BJ) and RPBE (under 1%), and by 0.031 eV in rev-vdW-DF2 (3%). In the 38 quickest of 64 cases that were repeated whole, r²SCAN+rVV10's values differed by a median 0.013 eV (1%). But three of those searches ended with another path or site, and had values up to fourfold, or 1.5 eV, apart. RPBE has no dispersion term, so can put a state that dispersion binds, as it does a large adsorbed molecule, far too high. The methods' agreement is therefore also counted without it. A value “on a cluster” is a hybrid's on the slab, corrected to the named method on a cluster that is cut from it, and so isn't independent of that hybrid's."], "members": [{"member": "Cl", "r²SCAN+rVV10": 1.22, "CCSD(T) on a cluster": 1.54, "HSE06-D3(BJ)": 1.36, "rev-vdW-DF2": 1.14, "RPBE": 1.28, "ωB97M-V on a cluster": 1.39}, {"member": "NMe₂", "note": "Its own record lists a doubt.", "r²SCAN+rVV10": 1.63, "CCSD(T) on a cluster": 1.91, "HSE06-D3(BJ)": 1.82, "rev-vdW-DF2": 1.48, "RPBE": 1.4, "ωB97M-V on a cluster": 1.82}], "agreement": {"margin": 0.03, "all methods but CCSD(T) on a cluster and RPBE and ωB97M-V on a cluster": {"on_each_member's_sign": {"agree": 2, "disagree": 0}, "on_each_pair's_order": {"agree": 1, "disagree": 0}}, "all methods": {"on_each_member's_sign": {"agree": 2, "disagree": 0}, "on_each_pair's_order": {"agree": 1, "disagree": 0}}, "HSE06-D3(BJ) against r²SCAN+rVV10": {"on_each_member's_sign": {"agree": 2, "disagree": 0}, "on_each_pair's_order": {"agree": 1, "disagree": 0}, "mean_difference": 0.165, "mean_absolute_difference_as_percent_of_the_mean_size": 11.6, "mean_absolute_difference_in_changes_between_members_as_percent_of_their_mean_size": 12.2}, "rev-vdW-DF2 against r²SCAN+rVV10": {"on_each_member's_sign": {"agree": 2, "disagree": 0}, "on_each_pair's_order": {"agree": 1, "disagree": 0}, "mean_difference": -0.115, "mean_absolute_difference_as_percent_of_the_mean_size": 8.1, "mean_absolute_difference_in_changes_between_members_as_percent_of_their_mean_size": 17.1}, "CCSD(T) on a cluster against r²SCAN+rVV10": {"on_each_member's_sign": {"agree": 2, "disagree": 0}, "on_each_pair's_order": {"agree": 1, "disagree": 0}, "mean_difference": 0.3, "mean_absolute_difference_as_percent_of_the_mean_size": 21.1, "mean_absolute_difference_in_changes_between_members_as_percent_of_their_mean_size": 9.8}, "RPBE against r²SCAN+rVV10": {"on_each_member's_sign": {"agree": 2, "disagree": 0}, "on_each_pair's_order": {"agree": 1, "disagree": 0}, "mean_difference": -0.085, "mean_absolute_difference_as_percent_of_the_mean_size": 10.2, "mean_absolute_difference_in_changes_between_members_as_percent_of_their_mean_size": 70.7}, "ωB97M-V on a cluster against r²SCAN+rVV10": {"on_each_member's_sign": {"agree": 2, "disagree": 0}, "on_each_pair's_order": {"agree": 1, "disagree": 0}, "mean_difference": 0.18, "mean_absolute_difference_as_percent_of_the_mean_size": 12.6, "mean_absolute_difference_in_changes_between_members_as_percent_of_their_mean_size": 4.9}}}, {"quantity": "the saddle's energy from the gas, in eV", "methods_and_checks": ["Plane-wave PAW DFT on slabs in VASP 6.6.1, with no zero-point terms. A learned potential proposed the structures, r²SCAN+rVV10 converged them, and any other method is a single point on those. This sort of step missed our check against measurements. Against 4 measured apparent activation energies, of silanes with silica's OH and of water with Al–CH₃, with zero-point terms added, r²SCAN+rVV10 was off by 0.27 eV on average (31% of their mean size), and too low in 2. On the same structures the error was 0.26 eV (30%) in HSE06-D3(BJ), 0.28 eV (33%) in rev-vdW-DF2, 0.48 eV (56%) in RPBE. Of 5 differences over 0.3 eV between those cases, r²SCAN+rVV10 had the right sign in 3, and was off by 0.45 eV (55%) on average. One reference was measured in supercritical CO₂, and one is our slope through two measured rates. No barrier of a metal precursor, or on a nitride, was checked. As a rough test of energies, one molecule's ligand exchanges in r²SCAN+rVV10 released this share of a whole cycle's measured heat, which includes the film's condensation: 72% for Al₂O₃. These checks, and any counts of repeated searches, are from calculations in our DFT code, another code. On our DFT code's structures for 81 cases, VASP's barriers and energies differed from that code's by a mean 0.016 eV in r²SCAN+rVV10 (1.4% of their mean size), by 0.009 eV or less in HSE06-D3(BJ) and RPBE (under 1%), and by 0.031 eV in rev-vdW-DF2 (3%). In the 38 quickest of 64 cases that were repeated whole, r²SCAN+rVV10's values differed by a median 0.013 eV (1%). But three of those searches ended with another path or site, and had values up to fourfold, or 1.5 eV, apart. RPBE has no dispersion term, so can put a state that dispersion binds, as it does a large adsorbed molecule, far too high. The methods' agreement is therefore also counted without it. A value “on a cluster” is a hybrid's on the slab, corrected to the named method on a cluster that is cut from it, and so isn't independent of that hybrid's."], "members": [{"member": "Cl", "r²SCAN+rVV10": 0.48, "CCSD(T) on a cluster": 0.82, "HSE06-D3(BJ)": 0.64, "rev-vdW-DF2": 0.42, "RPBE": 0.88, "ωB97M-V on a cluster": 0.68}, {"member": "NMe₂", "note": "Its own record lists a doubt.", "r²SCAN+rVV10": 0.82, "CCSD(T) on a cluster": 1.15, "HSE06-D3(BJ)": 1.05, "rev-vdW-DF2": 0.72, "RPBE": 1.01, "ωB97M-V on a cluster": 1.05}], "agreement": {"margin": 0.03, "all methods but CCSD(T) on a cluster and RPBE and ωB97M-V on a cluster": {"on_each_member's_sign": {"agree": 2, "disagree": 0}, "on_each_pair's_order": {"agree": 1, "disagree": 0}}, "all methods": {"on_each_member's_sign": {"agree": 2, "disagree": 0}, "on_each_pair's_order": {"agree": 1, "disagree": 0}}, "HSE06-D3(BJ) against r²SCAN+rVV10": {"on_each_member's_sign": {"agree": 2, "disagree": 0}, "on_each_pair's_order": {"agree": 1, "disagree": 0}, "mean_difference": 0.195, "mean_absolute_difference_as_percent_of_the_mean_size": 30.0, "mean_absolute_difference_in_changes_between_members_as_percent_of_their_mean_size": 20.6}, "rev-vdW-DF2 against r²SCAN+rVV10": {"on_each_member's_sign": {"agree": 2, "disagree": 0}, "on_each_pair's_order": {"agree": 1, "disagree": 0}, "mean_difference": -0.08, "mean_absolute_difference_as_percent_of_the_mean_size": 12.3, "mean_absolute_difference_in_changes_between_members_as_percent_of_their_mean_size": 11.8}, "CCSD(T) on a cluster against r²SCAN+rVV10": {"on_each_member's_sign": {"agree": 2, "disagree": 0}, "on_each_pair's_order": {"agree": 1, "disagree": 0}, "mean_difference": 0.335, "mean_absolute_difference_as_percent_of_the_mean_size": 51.5, "mean_absolute_difference_in_changes_between_members_as_percent_of_their_mean_size": 2.9}, "RPBE against r²SCAN+rVV10": {"on_each_member's_sign": {"agree": 2, "disagree": 0}, "on_each_pair's_order": {"agree": 1, "disagree": 0}, "mean_difference": 0.295, "mean_absolute_difference_as_percent_of_the_mean_size": 45.4, "mean_absolute_difference_in_changes_between_members_as_percent_of_their_mean_size": 61.8}, "ωB97M-V on a cluster against r²SCAN+rVV10": {"on_each_member's_sign": {"agree": 2, "disagree": 0}, "on_each_pair's_order": {"agree": 1, "disagree": 0}, "mean_difference": 0.215, "mean_absolute_difference_as_percent_of_the_mean_size": 33.1, "mean_absolute_difference_in_changes_between_members_as_percent_of_their_mean_size": 8.8}}}, {"quantity": "the adsorption energy, in eV", "methods_and_checks": ["Plane-wave PAW DFT on slabs in VASP 6.6.1, with no zero-point terms. A learned potential proposed the structures, r²SCAN+rVV10 converged them, and any other method is a single point on those. This sort of step missed our check against measurements. Against 4 measured apparent activation energies, of silanes with silica's OH and of water with Al–CH₃, with zero-point terms added, r²SCAN+rVV10 was off by 0.27 eV on average (31% of their mean size), and too low in 2. On the same structures the error was 0.26 eV (30%) in HSE06-D3(BJ), 0.28 eV (33%) in rev-vdW-DF2, 0.48 eV (56%) in RPBE. Of 5 differences over 0.3 eV between those cases, r²SCAN+rVV10 had the right sign in 3, and was off by 0.45 eV (55%) on average. One reference was measured in supercritical CO₂, and one is our slope through two measured rates. No barrier of a metal precursor, or on a nitride, was checked. As a rough test of energies, one molecule's ligand exchanges in r²SCAN+rVV10 released this share of a whole cycle's measured heat, which includes the film's condensation: 72% for Al₂O₃. These checks, and any counts of repeated searches, are from calculations in our DFT code, another code. On our DFT code's structures for 81 cases, VASP's barriers and energies differed from that code's by a mean 0.016 eV in r²SCAN+rVV10 (1.4% of their mean size), by 0.009 eV or less in HSE06-D3(BJ) and RPBE (under 1%), and by 0.031 eV in rev-vdW-DF2 (3%). In the 38 quickest of 64 cases that were repeated whole, r²SCAN+rVV10's values differed by a median 0.013 eV (1%). But three of those searches ended with another path or site, and had values up to fourfold, or 1.5 eV, apart. RPBE has no dispersion term, so can put a state that dispersion binds, as it does a large adsorbed molecule, far too high. The methods' agreement is therefore also counted without it. A value “on a cluster” is a hybrid's on the slab, corrected to the named method on a cluster that is cut from it, and so isn't independent of that hybrid's."], "members": [{"member": "Cl", "r²SCAN+rVV10": -0.74, "CCSD(T) on a cluster": -0.72, "HSE06-D3(BJ)": -0.71, "rev-vdW-DF2": -0.71, "RPBE": -0.4, "ωB97M-V on a cluster": -0.71}, {"member": "NMe₂", "note": "Its own record lists a doubt.", "r²SCAN+rVV10": -0.81, "CCSD(T) on a cluster": -0.76, "HSE06-D3(BJ)": -0.77, "rev-vdW-DF2": -0.76, "RPBE": -0.4, "ωB97M-V on a cluster": -0.77}], "agreement": {"margin": 0.03, "all methods but CCSD(T) on a cluster and RPBE and ωB97M-V on a cluster": {"on_each_member's_sign": {"agree": 2, "disagree": 0}, "on_each_pair's_order": {"agree": 1, "disagree": 0}}, "all methods": {"on_each_member's_sign": {"agree": 2, "disagree": 0}, "on_each_pair's_order": {"agree": 0, "disagree": 0, "too_close_to_tell": 1}}, "HSE06-D3(BJ) against r²SCAN+rVV10": {"on_each_member's_sign": {"agree": 2, "disagree": 0}, "on_each_pair's_order": {"agree": 1, "disagree": 0}, "mean_difference": 0.035, "mean_absolute_difference_as_percent_of_the_mean_size": 4.5, "mean_absolute_difference_in_changes_between_members_as_percent_of_their_mean_size": 14.3}, "rev-vdW-DF2 against r²SCAN+rVV10": {"on_each_member's_sign": {"agree": 2, "disagree": 0}, "on_each_pair's_order": {"agree": 1, "disagree": 0}, "mean_difference": 0.04, "mean_absolute_difference_as_percent_of_the_mean_size": 5.2, "mean_absolute_difference_in_changes_between_members_as_percent_of_their_mean_size": 28.6}, "CCSD(T) on a cluster against r²SCAN+rVV10": {"on_each_member's_sign": {"agree": 2, "disagree": 0}, "on_each_pair's_order": {"agree": 1, "disagree": 0}, "mean_difference": 0.035, "mean_absolute_difference_as_percent_of_the_mean_size": 4.5, "mean_absolute_difference_in_changes_between_members_as_percent_of_their_mean_size": 42.9}, "RPBE against r²SCAN+rVV10": {"on_each_member's_sign": {"agree": 2, "disagree": 0}, "on_each_pair's_order": {"agree": 0, "disagree": 0, "too_close_to_tell": 1}, "mean_difference": 0.375, "mean_absolute_difference_as_percent_of_the_mean_size": 48.4, "mean_absolute_difference_in_changes_between_members_as_percent_of_their_mean_size": 100.0}, "ωB97M-V on a cluster against r²SCAN+rVV10": {"on_each_member's_sign": {"agree": 2, "disagree": 0}, "on_each_pair's_order": {"agree": 1, "disagree": 0}, "mean_difference": 0.035, "mean_absolute_difference_as_percent_of_the_mean_size": 4.5, "mean_absolute_difference_in_changes_between_members_as_percent_of_their_mean_size": 14.3}}}, {"quantity": "the reaction energy, in eV", "methods_and_checks": ["Plane-wave PAW DFT on slabs in VASP 6.6.1, with no zero-point terms. A learned potential proposed the structures, r²SCAN+rVV10 converged them, and any other method is a single point on those. This sort of step missed our check against measurements. Against 4 measured apparent activation energies, of silanes with silica's OH and of water with Al–CH₃, with zero-point terms added, r²SCAN+rVV10 was off by 0.27 eV on average (31% of their mean size), and too low in 2. On the same structures the error was 0.26 eV (30%) in HSE06-D3(BJ), 0.28 eV (33%) in rev-vdW-DF2, 0.48 eV (56%) in RPBE. Of 5 differences over 0.3 eV between those cases, r²SCAN+rVV10 had the right sign in 3, and was off by 0.45 eV (55%) on average. One reference was measured in supercritical CO₂, and one is our slope through two measured rates. No barrier of a metal precursor, or on a nitride, was checked. As a rough test of energies, one molecule's ligand exchanges in r²SCAN+rVV10 released this share of a whole cycle's measured heat, which includes the film's condensation: 72% for Al₂O₃. These checks, and any counts of repeated searches, are from calculations in our DFT code, another code. On our DFT code's structures for 81 cases, VASP's barriers and energies differed from that code's by a mean 0.016 eV in r²SCAN+rVV10 (1.4% of their mean size), by 0.009 eV or less in HSE06-D3(BJ) and RPBE (under 1%), and by 0.031 eV in rev-vdW-DF2 (3%). In the 38 quickest of 64 cases that were repeated whole, r²SCAN+rVV10's values differed by a median 0.013 eV (1%). But three of those searches ended with another path or site, and had values up to fourfold, or 1.5 eV, apart. RPBE has no dispersion term, so can put a state that dispersion binds, as it does a large adsorbed molecule, far too high. The methods' agreement is therefore also counted without it. A value “on a cluster” is a hybrid's on the slab, corrected to the named method on a cluster that is cut from it, and so isn't independent of that hybrid's."], "members": [{"member": "Cl", "r²SCAN+rVV10": -0.43, "HSE06-D3(BJ)": -0.38, "rev-vdW-DF2": -0.35, "RPBE": -0.29}, {"member": "NMe₂", "note": "Its own record lists a doubt.", "r²SCAN+rVV10": -0.05, "CCSD(T) on a cluster": 0.01, "HSE06-D3(BJ)": -0.03, "rev-vdW-DF2": -0.03, "RPBE": -0.48, "ωB97M-V on a cluster": -0.04}], "agreement": {"margin": 0.03, "all methods but RPBE and CCSD(T) on a cluster and ωB97M-V on a cluster": {"on_each_member's_sign": {"agree": 1, "disagree": 0, "too_close_to_tell": 1}, "on_each_pair's_order": {"agree": 1, "disagree": 0}}, "all methods": {"on_each_member's_sign": {"agree": 1, "disagree": 0, "too_close_to_tell": 1}, "on_each_pair's_order": {"agree": 0, "disagree": 1}}, "HSE06-D3(BJ) against r²SCAN+rVV10": {"on_each_member's_sign": {"agree": 1, "disagree": 0, "too_close_to_tell": 1}, "on_each_pair's_order": {"agree": 1, "disagree": 0}, "mean_difference": 0.035, "mean_absolute_difference_as_percent_of_the_mean_size": 14.6, "mean_absolute_difference_in_changes_between_members_as_percent_of_their_mean_size": 7.9}, "rev-vdW-DF2 against r²SCAN+rVV10": {"on_each_member's_sign": {"agree": 1, "disagree": 0, "too_close_to_tell": 1}, "on_each_pair's_order": {"agree": 1, "disagree": 0}, "mean_difference": 0.05, "mean_absolute_difference_as_percent_of_the_mean_size": 20.8, "mean_absolute_difference_in_changes_between_members_as_percent_of_their_mean_size": 15.8}, "RPBE against r²SCAN+rVV10": {"on_each_member's_sign": {"agree": 2, "disagree": 0}, "on_each_pair's_order": {"agree": 0, "disagree": 1}, "mean_difference": -0.145, "mean_absolute_difference_as_percent_of_the_mean_size": 118.8, "mean_absolute_difference_in_changes_between_members_as_percent_of_their_mean_size": 150.0}}}]}